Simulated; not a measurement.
{"formula": "MoFe4Al3", "space_group": "P4/mmm", "property": "pair of antisites", "of": {"defect": "Al and Mo on each other's sites", "charge": 0}, "method": {"name": "r²SCAN supercell, relaxed in a fixed cell", "program": "dft", "known_error": "It wasn't checked against measurement; in our tests larger cells changed it by up to 0.52 eV, and may change it by more where the two atoms aren't neighbours or leave their sites."}, "notes": ["Two nearby atoms of unlike elements, from among Al, Fe and Mo, were exchanged in an antiferromagnetic supercell of 64 atoms that repeats every 10.2 Å, and all atoms were relaxed in the fixed cell.", "An element's sites are numbered in the order in which the structure lists them.", "The remaining notes are on the crystal's structure and ground state.", "r²SCAN puts the magnetic metals Cr, Fe and Co too low in energy beside many of their compounds, so one that has been made can seem unstable, most of all where that element is among its competing phases.", "r²SCAN can give a metal moments that are too large, or that the real one lacks, and can choose the wrong order."], "caution": "The crystal's structure or ground state is in some doubt; see the notes after the results.", "structure": {"cell": {"a": 4.247, "c": 5.689}, "sites": [["Mo", "1a", 0, 0, 0], ["Fe", "4i", 0, 0.5, 0.2553], ["Al", "1b", 0, 0, 0.5], ["Al", "1c", 0.5, 0.5, 0], ["Al", "1d", 0.5, 0.5, 0.5]], "relaxed_in": "r²SCAN", "starting_structure": "a calculated one from the Alexandria database"}, "values": {"energy_to_exchange_two_nearby_atoms_eV": 0.35}, "ground_state": {"method": "r²SCAN", "program": "dft", "energy_above_hull_meV_per_atom": 105, "magnetic_order": "antiferromagnetic"}, "notes_on_the_results": {"notes": ["The cheapest pair is Al3–Mo (4.12 Å), whose exchange takes 0.35 eV.", "The mean distance to the atoms that were nearest to each site goes from 2.54 to 2.56 Å with Mo on Al3's site (8 Fe) and from 2.63 to 2.61 Å with Al on Mo's site (8 Fe and 2 Al, which end at 2.55 to 2.87 Å).", "It has a net moment of 0.75 μB.", "A learned potential (PET-OMat) gave DFT its first guesses, and found no other low minimum by pushing the atoms around this pair, leaving aside any in which it goes back. Also relaxed: Al3–Mo (4.16 Å), 0.03 eV higher; Al3–Fe (2.54 Å), 0.26 eV higher; Al2–Mo (3.03 Å), 0.43 eV higher; Al1–Mo (2.84 Å), 0.45 eV higher; Al2–Mo (2.98 Å), 0.67 eV higher; Al1–Fe (2.54 Å), 0.76 eV higher. Part of that comparison is only on the relaxation's coarser k-points. Further pairs were relaxed only with that potential, which puts Al2–Fe (2.57 Å) and Fe–Mo (2.57 Å) higher, though it can misrank them.", "The remaining notes are on the crystal's structure and ground state.", "In its magnetic order, a distortion strains the crystal by up to 0.9%, which is averaged out in the structure that is given."]}, "run_times": {"this_property": ["The learned potential PET-OMat, relaxations of a supercell with an antisite pair (64 atoms, 9 defect positions): 37 s on 16 vCPUs (AMD EPYC).", "r²SCAN relaxation in a fixed cell, 8 runs (64 atoms, 3×3×3 k-mesh, spin-polarised): from 71 s (5 steps) to 3.8 min (6 steps) on 16 vCPUs (AMD EPYC), summing to 17 min.", "r²SCAN single point, 15 runs (spin-polarised): from 30 s (16 atoms, 768 k-points) to 11 min (64 atoms, 192 k-points) on 16 vCPUs (AMD EPYC), summing to 31 min.", "r²SCAN single point (16 atoms, 108 k-points, spin-polarised): 48 s on 4 vCPUs (Intel Xeon).", "Together these used 13 vCPU-hours.", "Its runs, timed or not, include those on the perfect crystal."]}}